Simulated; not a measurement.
{"property": "adsorption energy", "adsorbate": "C2H4", "adsorbate_name": "ethylene", "adsorbate_formula": "C2H4", "surface": "bare θ-TaN(0001), ending in Ta", "definition": "The energy of the slab with one adsorbate, less those of the relaxed clean slab and the free adsorbate, so that a negative one means binding. It has no zero-point, thermal or spin–orbit term.", "method": "Plane-wave PAW DFT, with a dipole correction and Gaussian smearing of 0.2 eV, extrapolated to none. r²SCAN+rVV10 relaxed the slabs at a cutoff of 570 eV with a shifted 2×2 mesh, and their energies are single points with a shifted 3×3 mesh. rev-vdW-DF2, vdW-DF2 and RPBE each relaxed the lowest structure and its references again, with no search of its own (so a looser form may be lower in it) and with the slab scaled to its own lattice, at 510 eV (570 for vdW-DF2). The free adsorbate is in a box, at Γ with 0.01 eV of smearing. The DFT code's cutoffs are the middle of a smooth edge, and its single points have its search for lower electronic states. The slab's runs have no spin.", "slab": "The slab was cut from the bulk crystal, with 7 atomic layers, and Ta outermost on both sides. The lowest 3 are held at the bulk's places. Its cell has 48 Ta and 36 N, and one adsorbate on one side, which is 1.12 per nm².", "search": "The learned potential PET-MAD with D3 and another learned potential proposed poses from 208 starts and 48 further moves. DFT took a few steps in 10 trials, and went on to relax 4. The search was for the whole molecule, and didn't look for its reactions, whose products may lie much lower. Starts were put in contact, so a barrier may lie between the gas and a structure here.", "known_errors": "Against 5 measured energies of small molecules on RuO₂, IrO₂ and TiN, r²SCAN+rVV10 failed our check. It missed them by 0.47 eV on average (41% of their mean), mostly binding too strongly. The other methods' errors in the energies were 31% in rev-vdW-DF2, 17% in vdW-DF2 and 36% in RPBE. Against the RPA on its own structures, on Cu, Ru, Mo and TiN, r²SCAN+rVV10 bound molecules more strongly by 0.42 eV on average (44%, in 38 cases), and atoms and radicals by 0.45 eV (12%, in 17). rev-vdW-DF2 did so by 21% and 13%. In 70 random cases, two searches that were at least as thorough as this one differed by over 0.05 eV in five (by up to 1.2 eV, or about 50%), and in a sixth only one of them found a minimum with the molecule whole. So a lower structure is missed in a few per cent or more. In 25 cases, 1.3 to 2 times the area moved the energy by 0.02 eV on average (1%), and 0.19 at most. On ten metallic faces two more held layers moved CO's and O's energies by 0.06 eV on average (2%), and by 0.13 at most.", "notes": ["θ-TaN has the structure of WC, and isn't the usual hexagonal phase, ε. Barrier films are mostly cubic or amorphous.", "The energies here count from a higher, metastable form."], "adsorption_energy_eV": {"r²SCAN+rVV10": -2.92, "rev-vdW-DF2": -2.5, "vdW-DF2": -1.45, "RPBE": -1.72}, "agreement": "The 4 functionals agree on the sign. They span 1.47 eV, or 50% of r²SCAN+rVV10's value.", "log10_of_the_desorption_rate_per_s": {"about": "Only an estimate, which takes the binding energy for the barrier. Its prefactor of 1e15 per second is assumed, and could be off by two or three powers of ten. Each 0.1 eV of error in the energy is about another, and r²SCAN+rVV10 mostly binds too strongly, so the true rate is probably higher, and may lie outside the range. A reaction may come first.", "150 °C": {"r²SCAN+rVV10": -20, "range_over_the_functionals": [-20, -2]}, "300 °C": {"r²SCAN+rVV10": -11, "range_over_the_functionals": [-11, 2]}}, "in_r²SCAN+rVV10": {"geometry": {"about": "A bond here is a distance within 0.4 Å of the sum of two covalent radii, or 0.3 Å with H.", "binding": "2 of its C are each bonded to 2 Ta of the surface; 2 of its H are each bonded to 1 Ta of the surface.", "bonds_to_the_surface": {"adsorbate C (which had bonds to 1 C and 2 H) to surface Ta (which had 3 N among its neighbours)": {"ang": [2.25, 2.28, 2.41, 2.44], "bond_index_ICOBI": [0.47, 0.44, 0.35, 0.34]}, "adsorbate H (which had bonds to 1 C) to surface Ta (which had 3 N among its neighbours)": {"ang": [2.09, 2.12], "bond_index_ICOBI": [0.1, 0.09]}}, "height_of_its_lowest_C_over_the_outermost_Ta_ang": 1.78, "its_most_changed_bonds_free_and_adsorbed_ang": {"C–C": [[1.325, 1.539]], "C–H": [[1.084, 1.137], [1.084, 1.133], [1.083, 1.093], [1.083, 1.092]]}, "largest_move_in_the_slab_but_for_H_ang": {"Ta": 0.05}, "shortest_distance_to_its_periodic_images_ang": 7.29}, "parts_of_the_energy_eV": {"straining_the_slab": 0.08, "straining_the_adsorbate": 2.72, "joining_the_two_in_those_shapes": -5.72}, "rVV10's_term_within_the_whole_eV": -0.32, "bader_charges_e": {"net_on_the_adsorbate's_atoms": -1.05, "at_its_closest_bonds_before_and_after": {"adsorbate C (which had bonds to 1 C and 2 H)": [-0.03, -0.54], "adsorbate H (which had bonds to 1 C)": [0.02, -0.03], "surface Ta (which had 3 N among its neighbours)": [0.79, 1.25]}}, "dipole_of_the_free_adsorbate_debye": 0.0, "work_function_clean_and_covered_eV": [5.23, 4.56], "d_band_centre_of_the_clean_site_from_the_fermi_level_eV": {"Ta": 1.42}, "vibrations": {"about": "Harmonic and unscaled. The slab is fixed. Modes against the surface are rough, and those under 100 cm⁻¹ aren't listed.", "free_per_cm": [3224, 3194, 3133, 3119, 1683, 1470, 1380, 1245, 1078, 973, 967, 831], "adsorbed_per_cm": [3052, 3043, 2586, 2533, 1434, 1405, 1158, 1090, 1073, 915, 838, 678, 624, 515, 398, 298, 266, 117], "change_of_zero_point_energy_on_adsorption_eV": -0.02}, "other_relaxed_structures": [{"binding": "2 of its C are each bonded to 3 Ta of the surface; 2 of its H are each bonded to 1 Ta of the surface.", "closest_bonds": ["adsorbate C (which had bonds to 1 C and 2 H) to surface Ta (which had 3 N among its neighbours), 2.22 Å", "adsorbate C (which had bonds to 1 C and 2 H) to surface Ta (which had 3 N among its neighbours), 2.23 Å"], "energy_from_the_same_zero_eV": -2.85}], "structure": {"about": "In Å, from the slab's nearest atom, with z along the outward normal.", "cell_ang": [[10.15, 0.0, 0.0], [-5.075, 8.79, 0.0], [0.0, 0.0, 30.0]], "adsorbate": ["C 2.61 -0.18 1.82", "C 1.28 -0.97 1.79", "H 2.36 0.89 2.05", "H 3.34 -0.48 2.58", "H 1.15 -1.74 2.55", "H 0.46 -0.21 2.03"], "nearest_atoms_of_the_slab": ["Ta 0.00 0.00 0.00", "Ta 2.55 1.46 0.02", "Ta 2.57 -1.50 -0.01", "Ta 0.02 -2.99 0.03", "Ta 5.15 -0.04 0.03", "N 0.87 -1.49 -1.44", "N 3.41 -0.02 -1.43", "Ta 0.03 2.90 0.02", "Ta -2.52 -1.50 0.01", "N 0.87 1.44 -1.46"]}}, "as_the_other_functionals_relaxed_it": {"rev-vdW-DF2": {"lattice_longer_by_percent": 0.3, "bond_from_its_C_to_Ta_ang": 2.27}, "vdW-DF2": {"lattice_longer_by_percent": 2.7, "bond_from_its_C_to_Ta_ang": 2.34}, "RPBE": {"lattice_longer_by_percent": 1.2, "bond_from_its_C_to_Ta_ang": 2.3}}, "orbital_levels_from_the_vacuum_eV": {"about": "An empty level within 1.2 eV of the vacuum is left out.", "r²SCAN+rVV10": {"free_adsorbate": {"highest_filled": -6.95}}}, "runs_below": "They are those on the slab with its adsorbate, and any that ran out of memory. The references' had like inputs, and are left out with their warnings. The first steps were stopped after six on purpose, which the DFT code can call a failure.", "run_times": ["relaxations with a learned potential, and not DFT (90 atoms): 25 s on one shared H100.", "search for poses with the learned potential PET-MAD-S 1.6.0 and D3 (90 atoms): 818 s on 16 vCPUs (AMD EPYC).", "r²SCAN+rVV10 first steps from several poses in the DFT code, 3 runs (90 atoms): 749 to 2,130 s each on 8 vCPUs (Intel Xeon).", "r²SCAN+rVV10 relaxation, 4 runs (90 atoms): 475 to 1,136 s each on 8 vCPUs (AMD EPYC, Intel Xeon).", "r²SCAN+rVV10 forces at displaced structures, for vibrations, in the DFT code (90 atoms): 7,467 s on 8 vCPUs (Intel Xeon).", "run in the DFT code that needed more memory, 2 runs: 701 to 762 s each on 8 vCPUs (AMD EPYC).", "r²SCAN+rVV10 single point (90 atoms): 633 s on 16 vCPUs (AMD EPYC).", "r²SCAN+rVV10 single point (90 atoms): 597 s on 8 vCPUs (AMD EPYC).", "rev-vdW-DF2 relaxation (90 atoms): 266 s on 8 vCPUs (Intel Xeon).", "rev-vdW-DF2 single point (90 atoms): 314 s on 8 vCPUs (Intel Xeon).", "vdW-DF2 relaxation (90 atoms): 326 s on 8 vCPUs (Intel Xeon).", "vdW-DF2 single point (90 atoms): 190 s on 8 vCPUs (AMD EPYC).", "RPBE relaxation (90 atoms): 328 s on 8 vCPUs (Intel Xeon).", "RPBE single point (90 atoms): 187 s on 8 vCPUs (AMD EPYC)."]}